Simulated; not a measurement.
{"formula": "CsPr(SeO4)2", "space_group": "P-3", "property": "Bader charges", "method": {"name": "r²SCAN, with Bader's analysis of the density", "program": "our DFT code", "known_error": "In our tests on ten compounds of lanthanides with 4f in the core, our DFT code's charge on the lanthanide was 0.03 to 0.08 e higher than VASP's, and no other element's differed by more."}, "notes": ["Sites are numbered by element in the order of the structure's list, and are given only where an element's atoms differ by 0.05 e or more.", "A Bader charge is not an oxidation state: in a salt it's usually smaller, and in an alloy it also counts how the atoms share the space.", "Our own script averages the atoms' charges, and gives any maximum of the density on a bond between two like atoms of a non-metal or metalloid to those atoms.", "The remaining notes are on the crystal's structure and ground state.", "Pr is calculated as trivalent, with its 4f electrons held in the core, so their moment and levels are left out. Its PAW file is pslibrary's, regenerated with an added f projector that was set by agreement with VASP.", "Pr's filled 4f level can really lie above the anions' bands, and narrow the gap greatly.", "The gap in r²SCAN is usually too narrow, unless a real 4f level lies inside it."], "values": {"mean_charges_e": {"Cs": 0.92, "Pr": 2.39, "Se": 3.01, "O": -1.17}, "charges_of_unlike_sites_e": {"O1": -1.1, "O2": -1.19}, "mean_basin_volumes_Å3": {"Cs": 37.9, "Pr": 18.2, "Se": 8.6, "O": 19.3}}, "structure": {"cell": {"a": 5.587, "c": 9.031}, "sites": [["Cs", "1a", 0, 0, 0], ["Pr", "1b", 0, 0, 0.5], ["Se", "2d", "1/3", "2/3", 0.2704], ["O", "2d", "1/3", "2/3", 0.0916], ["O", "6g", 0.0878, 0.3675, 0.3358]], "relaxed_in": "r²SCAN", "starting_structure": "a calculated one from the Alexandria database"}, "ground_state": {"method": "r²SCAN", "program": "our DFT code", "energy_above_hull_meV_per_atom": 49, "magnetic_order_without_4f_moments": "none"}, "notes_on_the_results": {"notes": ["The basins leave out 7% of the cell, where the density is under 0.001 electrons per bohr³.", "The remaining notes are on the crystal's structure and ground state.", "The crystal lies 49 meV per atom above another structure of this formula, one built by analogy with a form of RbPrSe₂O₈, in space group P2_1/c."]}, "run_times": {"this_property": ["Our DFT code, r²SCAN single point with Bader charges (12 atoms, 196 k-points): 19 s on 4 vCPUs (Intel Xeon)."]}}